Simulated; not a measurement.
{"formula": "La2Ti2SiO9", "space_group": "C2/m", "property": "Bader charges", "method": {"name": "r²SCAN, with Bader's analysis of the density", "program": "our DFT code", "known_error": "In our tests on over 100 crystals, our DFT code's and VASP's mean charges of an element differed by 0.01 e in the median, and by about 0.3 e at most, in perchlorates, where our DFT code's match a calculation with all the electrons."}, "notes": ["Sites are numbered by element in the order of the structure's list, and are given only where an element's atoms differ by 0.05 e or more.", "A Bader charge is not an oxidation state: in a salt it's usually smaller, and in an alloy it also counts how the atoms share the space.", "Our own script averages the atoms' charges, and gives any maximum of the density on a bond between two like atoms of a non-metal or metalloid to those atoms.", "The remaining notes are on the crystal's structure and ground state.", "In a wide-gap oxide of Ti, V, Nb, Ta, Mo or W, the gap in r²SCAN is typically 0 to 15% below the measured edge of absorption, by our tests."], "values": {"mean_charges_e": {"La": 2.24, "Ti": 2.34, "Si": 3.31, "O": -1.38}, "charges_of_unlike_sites_e": {"O1": -1.31, "O2": -1.18, "O3": -1.58, "O4": -1.58, "O5": -1.24, "O6": -1.52, "O7": -1.27}, "mean_basin_volumes_Å3": {"La": 18.2, "Ti": 6.8, "Si": 2.8, "O": 13.5}}, "structure": {"cell": {"a": 17.023, "b": 5.744, "c": 7.662, "beta": 111.09}, "sites": [["La", "4i", 0.1057, 0, 0.6948], ["La", "4i", 0.2113, 0, 0.3044], ["Ti", "4g", 0, 0.2412, 0], ["Ti", "4i", 0.4187, 0, 0.5523], ["Si", "4i", 0.3382, 0, 0.0207], ["O", "4h", 0, 0.2783, 0.5], ["O", "4i", 0.0243, 0, 0.1779], ["O", "4i", 0.2452, 0, 0.8688], ["O", "4i", 0.3461, 0, 0.2366], ["O", "4i", 0.4724, 0, 0.8141], ["O", "8j", 0.1168, 0.2575, 0.0123], ["O", "8j", 0.1605, 0.2605, 0.482]], "relaxed_in": "r²SCAN", "starting_structure": "a measured one from the Crystallography Open Database"}, "ground_state": {"method": "r²SCAN", "program": "our DFT code", "energy_above_hull_meV_per_atom": 0, "magnetic_order": "none"}, "run_times": {"this_property": ["Our DFT code, r²SCAN single point with Bader charges (28 atoms, 120 k-points): 14 s on 16 vCPUs (AMD EPYC)."]}}